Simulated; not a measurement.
{"step": "Rh(cyclo[C(CHCH3)CHCHCHCH])(cod)* → Rh(cod)* + cyclo[C(CHCH3)CHCHCHCH]*", "abbreviations": {"cod": "1,5-cyclooctadiene, C8H12"}, "face": "Rh(100)", "about": "Part of a network of reactions for the thermal atomic layer deposition of Rh on itself. The slab was cut from the crystal at rev-vdW-DF2's lattice (a = 3.811 Å), and is 7.6 Å thick, with its lowest 60% of atoms held. In rev-vdW-DF2 its surface energy is 14% above that of the lowest face that was tried, (111). In rev-vdW-DF2's tests of this slab with Cl, CO and an adatom, a finer k-mesh than the energies' moved an energy of adsorption by up to 0.01 eV (0.6%), a wider cell (where the site was the same) by 0.007 eV (0.4%), and more held layers by 0.02 eV (1.1%), where the percentages are of those energies' mean size.", "method": "Plane-wave PAW DFT in our DFT code. rev-vdW-DF2 made the structures and vibrations, from starts that learned potentials proposed, and r²SCAN+rVV10, optB88-vdW and RPBE are single points on those structures. optB88-vdW is close kin to rev-vdW-DF2, so their agreement shows little, and RPBE has no dispersion, so it binds large fragments too weakly. A star marks what is adsorbed. Each fragment is alone in its cell on a clean face, where a film that grows is crowded and rough. Energies are electronic, with no zero-point energy unless they say so. The slab is Rh125, with its lowest 75 atoms held, in a cell of 1.82 nm² by 27.5 Å, with a dipole correction. Its k-mesh is 2×2 shifted for structures and 3×3 shifted for energies, which are extrapolated from a Gaussian smearing of 0.2 eV. Each energy had a search for lower electronic states. rev-vdW-DF2's also tested for a magnet, and the other methods have spin only where it found one. Wavenumbers are with the slab held still, so by the reduced mass the stretch of a bond to one of its atoms is too low, by up to about half where that atom is much the lighter. Reactants and products are each at their lowest found, and apart, from runs that aren't among those timed here. Atoms count as bonded within 1.22 times the sum of their covalent radii plus 0.1 Å, and hollows of different stacking aren't told apart.", "search": "The learned potential PET-MAD began 32 scans, and refined the lowest, which it also tried at 24 other places. DFT tried 2 of the lowest paths, and a lower one may exist. Moves between sites and conformers are taken to be faster than the step. One calculator jumped between all these structures, which is the likely cause of any warning on its trajectory's energy. Another learned potential's lower saddle isn't used, as it's only a move of the products.", "known_errors": ["Against 15 barriers of small molecules on Ru, Rh, Ir and NiAl, derived from measurements (three are those of functionals that match molecular beams, one of them RPBE), the mean absolute error was 0.41 eV (46% of the mean size) in rev-vdW-DF2, 0.50 (55%) in r²SCAN+rVV10, 0.35 (39%) in optB88-vdW and 0.16 (18%) in RPBE. On average rev-vdW-DF2 put the 7 from the gas 0.56 eV (77%) too low, the 5 splittings on the surface 0.29 eV (31%) too low and the 3 recombinations 0.28 eV (22%) too high. In rev-vdW-DF2, 29 differences between them of over 0.2 eV (0.87 on average) were 58% off, and 86% had the right sign. So rev-vdW-DF2 missed our pass mark (0.2 eV and 25%, with differences under 50% off and 85% right in sign). RPBE met it. Trends between faces are barely tested. No measured case had a halogen, a precursor or a large ligand, or was on Mo or a silicide.", "In all 26 whole reactions that were checked against tabulated enthalpies (of metal halides, carbonyls and RuO₄), all four methods put the way from the gaseous precursor to the film too far uphill, by a mean 1.6 to 1.9 eV a molecule (47% to 57% of the mean size). Their spread doesn't show this error, and how it's shared among the steps is unknown.", "A random 162 steps were searched again on PET-MAD alone, about three times as hard and from another seed. In rev-vdW-DF2 its top was over 0.1 eV lower (about 14% of a typical barrier) in 24, and that much higher in 11. Only 10 of the lower ones were converged saddles that lead to the products, and those were at most 0.5 eV lower.", "As a test of the program alone, VASP made r²SCAN+rVV10 single points on the same structures for 1099 steps of smaller fragments without spin. Its barriers differed from our DFT code's by a mean 0.004 eV (0.6% of their mean size), and by at most 0.03."], "outcome": "The top is a saddle that was converged on DFT's forces, with a negative curvature along its mode. DFT relaxations from its two sides gave the structures before and after it. Those could stop at 0.05 eV/Å, so either may be a shelf and no true minimum.", "top_above_the_reactants_eV": {"rev-vdW-DF2": 0.13, "r²SCAN+rVV10": 0.16, "optB88-vdW": 0.06, "RPBE": -0.2, "range": "0.36 eV, 262% of their mean size (0.10 eV without RPBE)"}, "reaction_energy_eV": {"rev-vdW-DF2": -0.99, "r²SCAN+rVV10": -0.95, "optB88-vdW": -1.1, "RPBE": -1.8, "range": "0.85 eV, 70% of their mean size (0.15 eV without RPBE)", "signs": "agree"}, "rates": {"about": "By transition-state theory, at kT/h over the highest in free energy of the top and the two sides, with no tunnelling, diffusion or count of equivalent paths. Where two fragments meet, a constant is per site, and is to be multiplied by both coverages. The adsorbate's atoms vibrate harmonically on a rigid slab, with imaginary modes and those under 50 cm⁻¹ raised to that, which understates the entropy of what is loosely bound.", "°C": [200, 300, 400], "forward": {"rev-vdW-DF2_zero_point_change_to_the_top_eV": 0.03, "rev-vdW-DF2_prefactor_over_the_top_at_300_°C_per_s": "3.1e+13", "log10_rate_constant_per_s": {"rev-vdW-DF2": [11.8, 12.2, 12.4], "r²SCAN+rVV10": [11.4, 11.8, 12.1], "optB88-vdW": [12.6, 12.8, 12.9], "RPBE": [13.0, 13.1, 13.1], "range": [1.6, 1.3, 1.0], "range_without_RPBE": [1.2, 1.0, 0.8]}}, "backward": {"rev-vdW-DF2_zero_point_change_to_the_top_eV": -0.08, "rev-vdW-DF2_prefactor_over_the_top_at_300_°C_per_s": "1.7e+12", "log10_rate_constant_per_s": {"rev-vdW-DF2": [1.2, 3.2, 4.6], "r²SCAN+rVV10": [1.2, 3.2, 4.6], "optB88-vdW": [0.9, 2.9, 4.3], "RPBE": [-6.2, -3.0, -0.8], "range": [7.4, 6.2, 5.4], "range_without_RPBE": [0.3, 0.3, 0.3]}}}, "in_rev-vdW-DF2": {"apart": {"Rh(cyclo[C(CHCH3)CHCHCHCH])(cod)*": "Rh to 4 Rh; C to 1 Rh (×6); H to 1 Rh", "Rh(cod)*": "Rh to 4 Rh", "cyclo[C(CHCH3)CHCHCHCH]*": "C to 1 Rh (×6)"}, "along_the_path": {"before": {"eV_against_the_top_on_the_structures_mesh": -0.01, "parting_Rh1–C13_Å": 2.33, "bonded": "Rh to 4 Rh; C to 1 Rh (×5)"}, "top": {"eV_against_the_top_on_the_structures_mesh": 0.0, "parting_Rh1–C13_Å": 2.49, "bonded": "Rh to 4 Rh; C to 1 Rh (×5)"}, "after": {"eV_against_the_top_on_the_structures_mesh": -1.05, "parting_Rh1–C13_Å": 3.88, "bonded": "Rh to 4 Rh; C to 1 Rh (×6)"}}, "at_the_top": {"bonds_to_the_slab_Å": {"Rh1–Rh(s)": [2.58, 2.61, 2.71, 2.75], "C6–Rh(s)": [2.15], "C8–Rh(s)": [2.27], "C9–Rh(s)": [2.13], "C11–Rh(s)": [2.24], "C15–Rh(s)": [2.17]}, "own_bonds_Å": {"C2–C6": 1.51, "C6–C8": 1.46, "C8–C9": 1.48, "C9–C11": 1.44, "Rh1–C13": 2.49, "C11–C13": 1.47, "C8–C15": 1.46, "C13–C15": 1.48, "Rh1–C17": 2.23, "Rh1–C19": 2.19, "C17–C19": 1.41, "C19–C21": 1.52, "C21–C24": 1.55, "Rh1–C27": 2.17, "C24–C27": 1.51, "Rh1–C29": 2.21, "C27–C29": 1.42, "C29–C31": 1.52, "C17–C34": 1.51, "C31–C34": 1.54}, "bader_charge_e": -0.13, "bader_charges_e": {"Rh1": 0.24, "C2": 0.01, "C6": -0.07, "C8": -0.07, "C9": -0.11, "C11": -0.09, "C13": -0.11, "C15": -0.1, "C17": -0.1, "C19": -0.09, "C21": 0.05, "C24": 0.05, "C27": -0.08, "C29": -0.12, "C31": 0.05, "C34": 0.04}, "work_function_eV": {"clean": 5.37, "with_it": 4.22}, "d_band_centre_of_the_bonded_atoms_when_clean_eV": -1.69, "largest_move_of_a_slab_atom_Å": 0.1, "wavenumbers_cm-1": "59i 51 51 68 80 84 100 116 130 179 184 185 201 213 235 241 252 283 296 316 342 344 396 413 441 454 466 478 534 581 610 637 653 670 753 764 772 773 792 814 815 827 831 840 856 861 874 937 946 952 962 965 967 970 997 1009 1020 1039 1047 1076 1141 1146 1147 1158 1180 1187 1210 1216 1222 1259 1273 1280 1299 1309 1314 1318 1322 1336 1342 1380 1390 1417 1419 1421 1424 1441 1443 1453 2714 2791 2877 2894 2901 2902 2905 2919 2939 2941 2946 2952 2985 2989 3002 3021 3023 3049 3076 3094", "structure_Å": "Rh1 0.00 0.00 1.88; C2 2.60 -6.09 2.85; H3 3.03 -7.10 2.79; H4 2.50 -5.83 3.92; H5 3.32 -5.38 2.41; C6 1.25 -6.02 2.17; H7 0.55 -6.80 2.52; C8 0.59 -4.73 2.05; C9 -0.88 -4.58 2.03; H10 -1.53 -5.39 2.39; C11 -1.20 -3.18 2.19; H12 -2.15 -2.83 2.58; C13 0.05 -2.43 2.41; H14 0.10 -1.86 3.33; C15 1.15 -3.39 2.18; H16 2.15 -3.20 2.59; C17 -1.44 1.38 2.87; H18 -2.40 1.42 2.31; C19 -1.24 0.23 3.67; H20 -2.00 -0.55 3.60; C21 -0.42 0.29 4.95; H22 -0.50 1.30 5.38; H23 -0.86 -0.40 5.69; C24 1.07 -0.08 4.75; H25 1.69 0.44 5.50; H26 1.22 -1.15 4.93; C27 1.58 0.24 3.36; H28 2.43 -0.36 3.02; C29 1.40 1.49 2.72; H30 2.24 1.76 2.03; C31 0.71 2.68 3.36; H32 0.96 2.70 4.43; H33 1.14 3.60 2.92; C34 -0.82 2.72 3.16; H35 -1.05 3.39 2.31; H36 -1.32 3.17 4.04; Rh(s) 1.33 -1.22 0.04; Rh(s) 1.32 1.51 0.06; Rh(s) -1.41 -1.21 0.05; Rh(s) -1.40 1.49 0.04; Rh(s) 1.32 -6.59 0.10; Rh(s) 1.33 -3.89 0.07; Rh(s) -1.43 -3.91 0.09"}}, "notes": ["Whatever has over nine atoms other than H is in a wider cell than the rest. Each energy is taken against its own cell's clean slab.", "In RPBE the top lies below the reactants or the products, so the barrier is only the rise to the higher of those."], "doubts": ["Some of these results are doubtful; see the notes after them."], "notes_on_the_results": {"doubts": ["Rh(cyclo[C(CHCH3)CHCHCHCH])(cod)* has a ring that lies on the slab, and holds its Rh by only one carbon, so it's well on the way to splitting."]}, "run_times": ["a search for a fragment's poses with the learned potential PET-MAD (161 atoms): 3,051 s on 16 vCPUs (Intel Xeon).", "a search for a step's saddles with the learned potential PET-MAD (161 atoms): 1,265 s on 16 vCPUs (AMD EPYC).", "rev-vdW-DF2 search for a saddle and its ends in our DFT code, with the learned potential PET-MAD choosing the steps (161 atoms): 3,043 s on 16 vCPUs (AMD EPYC).", "rev-vdW-DF2 relaxation of a slab in our DFT code (125 atoms): 209 s on 16 vCPUs (Intel Xeon).", "a run of our DFT code that needed more memory, 2 runs (125 to 161 atoms): 718 to 1,071 s each on 16 vCPUs (Intel Xeon, Intel Xeon 6975P-C).", "rev-vdW-DF2 single point on a slab in our DFT code, with a search for lower electronic states, 2 runs (125 to 161 atoms): 957 to 1,261 s each on 32 vCPUs (AMD EPYC 9755, Intel Xeon).", "r²SCAN+rVV10 single point on a slab in our DFT code, with a search for lower electronic states, 2 runs (125 to 161 atoms): 551 to 985 s each on 16 vCPUs (Intel Xeon, Intel Xeon 6975P-C).", "optB88-vdW single point on a slab in our DFT code, with a search for lower electronic states, 2 runs (125 to 161 atoms): 224 to 394 s each on 16 vCPUs (AMD EPYC, Intel Xeon 6975P-C).", "RPBE single point on a slab in our DFT code, with a search for lower electronic states, 2 runs (125 to 161 atoms): 101 to 293 s each on 16 vCPUs (AMD EPYC, Intel Xeon 6975P-C).", "rev-vdW-DF2 single point on a slab in our DFT code, with a search for lower electronic states (125 atoms): 273 s on 16 vCPUs (Intel Xeon).", "rev-vdW-DF2 force constants of an adsorbate by finite differences in our DFT code, 6 runs (161 atoms): 2,844 to 4,733 s each on 16 vCPUs (Intel Xeon 6975P-C, Intel Xeon Platinum 8375C)."]}